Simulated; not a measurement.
{"formula": "La4MgAg5", "space_group": "P4/mmm", "property": "optical response and colour of a metal", "method": {"name": "r²SCAN", "program": "dft", "known_error": "In our tests on 21 metals, its reflectance near 633 nm missed the measured one by 4 percentage points in the median, but by 19 to 28 in copper, TiN and AuAl₂, and in an earlier test by 38 in VN."}, "notes": ["The spectrum is that of independent particles, without local fields or spin–orbit coupling. The free electrons' damping isn't calculated, but taken as 0.1 eV. The transitions between bands are smeared by 0.1 eV, and their lifetimes, which would smooth peaks and dips, are left out.", "A reflectance is a flat surface's at normal incidence, and the colour is that of its mirror reflection in daylight. They and ε are means over polarisations. The film is free-standing and has that mean ε, and the sunlight is AM1.5G. The sphere is far smaller than the wavelength, and a value for a range is a mean over photon energy.", "r²SCAN puts the filled d bands of Ag too high, so any transitions from them begin too low, in a true metal by some tenths of an eV. r²SCAN misplaces the f levels of La, so the transitions from or to them are unreliable.", "The lowest plasmon is taken as the first energy at which ε₁ rises through zero with an ε₂ under 2, or under 5 if that zero is sharp. The strongest peak of energy loss can lie far higher. Over 8 eV ε₁ often grazes zero, so the plasmon can be many eV wide, and another zero could have counted. Its energy hasn't been tested against measurement."], "structure": {"cell": {"a": 3.692, "c": 18.99}, "sites": [["La", "2g", 0, 0, 0.1858], ["La", "2g", 0, 0, 0.3954], ["Mg", "1a", 0, 0, 0], ["Ag", "1d", 0.5, 0.5, 0.5], ["Ag", "2h", 0.5, 0.5, 0.0773], ["Ag", "2h", 0.5, 0.5, 0.2906]], "relaxed_in": "r²SCAN", "starting_structure": "a calculated one from the Alexandria database"}, "values": {"unscreened_plasma_energy_of_free_electrons_eV": 4.24, "least_unscreened_plasma_energy_over_polarisations_eV": 3.61, "polarisation_of_plasmon_and_onset": "across c", "lowest_plasmon_eV": 10.36, "interband_onset_eV": null, "reflectance_percent": {"450 nm": 52, "550 nm": 60, "633 nm": 62, "650 nm": 61}, "permittivity_at_633_nm": {"ε1": -7.6, "ε2": 16}, "interband_ε2": {"0.5 eV": 65, "0.75 eV": 32, "1 eV": 25, "1.25 eV": 21, "1.5 eV": 18, "2 eV": 15, "3 eV": 7.1, "5 eV": 4.6}, "plasmonic_quality_−ε1/ε2_at_633_nm": 0.49, "colour_CIELAB": {"L*": 81, "a*": 0, "b*": 7, "C*": 7}, "sunlight_absorbed_by_an_opaque_piece_percent": 37, "daylight_through_a_10_nm_film_percent": 33, "width_of_hyperbolic_range_eV": 0.0, "absorption_of_a_small_sphere_in_water_um2_per_um3": {"400 to 700 nm": 27, "700 to 1350 nm": 6.4}, "mean_interband_ε2_from_800_to_2500_nm": 28}, "ground_state": {"method": "r²SCAN", "program": "dft", "energy_above_hull_meV_per_atom": 60, "magnetic_order": "none"}, "notes_on_the_results": {"notes": ["The free electrons' plasma energy is 4.24 eV (4.5 across c and 3.6 along c). The plasmon is given for light polarised across c, where the crystal conducts best. That polarisation's ε₁ first rises through zero at 5.04 eV, but with an ε₂ of 5.1 that is too damped to count as a plasmon. The lowest zero that is sharp, or has little loss, is the plasmon at 10.36 eV.", "Up to 8 eV, the mean ε₂ of the transitions between bands has a local peak of 5.8 at 5.9 eV. For light polarised across c, the ε₂ of the transitions between bands is already over 1 at 0.3 eV, the lowest energy that is looked at, so no onset is given. A clear window, in which it stays under 1 just above the plasmon, is looked for only where the plasmon lies under 5 eV.", "At 633 nm, depending on the polarisation, it reflects 61% across c and 63% along c, a contrast of 2 points.", "The absorption of a small sphere of it in water has no strong, clear peak between 0.5 and 5 eV, but rises to 71 μm² per μm³ by 5 eV. The sphere's plasmon needs ε₁ near −3.5 and a small ε₂.", "From 5.17 eV to 5.94 eV, ε₁ is negative for one polarisation and positive for another, and that is the widest of several such stretches. But to count as hyperbolic it has to be larger in size than ε₂ in both, and no such range is 0.05 eV wide. Within that stretch it comes nearest at 5.68 eV, where ε is −0.92 + 5.4i across c and 1.2 + 5.6i along c."]}, "run_times": {"this_property": ["r²SCAN single point with independent-particle optics (10 atoms, 288 k-points, 198 bands, k·p interpolation between the k-points): 3.5 min on 4 vCPUs (AMD EPYC)."]}}